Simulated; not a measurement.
{"formula": "CuTa2O6", "space_group": "P-1", "property": "magnetic ordering temperature, exchange couplings and magnons", "method": {"name": "r²SCAN+U (U = 3 eV on Cu) fit to collinear orders' energies, with a classical Monte Carlo", "program": "The DFT code and UppASD 6.0.2", "known_error": "Our tests had too few crystals with such spins to give its error."}, "notes": ["The couplings are from the energies of collinear orders, with the relaxed crystal held. 20 runs were made, in cells of up to 36 atoms. The k-meshes have 24 to 48 points.", "The magnons are from linear spin-wave theory without anisotropy.", "Without a U, this fit gave KCuF₃ five times its measured temperature, so with spins on Cu its temperatures may be far too high.", "The Curie–Weiss temperature is much rougher than an ordering temperature, and can have the wrong sign where couplings compete.", "A coupling's neighbours are the number of such pairs that an atom of its first site has, on average.", "With the same couplings, quantum spins S would have mean-field and Curie–Weiss temperatures (S + 1)/S times as large as these classical ones.", "With a U the couplings and magnons may still be too strong. Classical spins order too low, which can hide that in the temperature.", "The values leave out spin–orbit coupling.", "The remaining notes are on the crystal's structure and ground state.", "In our tests on ten oxides and oxychlorides of divalent Cu, the gap in r²SCAN with a U missed measured ones by 0.4 eV on average, and was from 1.0 too narrow to 0.4 too wide.", "r²SCAN+U can choose the wrong magnetic order, or give one to a crystal that really has none."], "caution": "Some of these results are doubtful; see the notes after them.", "values": {"neel_temperature_K": 8.9, "mean_field_temperature_K": 23, "curie_weiss_temperature_K": -30, "model_keeps_the_order": true, "magnon_bandwidth_meV": 14, "fastest_magnon_speed_km_per_s": 12, "slowest_magnon_speed_km_per_s": 0.37, "mean_spins_with_what_they_induce_μB": {"Cu": 1.0}, "chief_couplings": [{"pair": "Cu–Cu", "distance_Å": 3.84, "neighbours": 2, "spins": "opposed", "J_meV": -0.04}, {"pair": "Cu–Cu", "distance_Å": 5.16, "neighbours": 2, "spins": "parallel", "J_meV": -0.43}, {"pair": "Cu–Cu", "distance_Å": 5.34, "neighbours": 2, "spins": "opposed", "J_meV": -0.01}, {"pair": "Cu–Cu", "distance_Å": 6.45, "neighbours": 2, "spins": "opposed", "J_meV": -1.06}, {"pair": "Cu–Cu", "distance_Å": 6.56, "neighbours": 2, "spins": "opposed", "J_meV": -2.32}, {"pair": "Cu–Cu", "distance_Å": 6.87, "neighbours": 2, "spins": "parallel", "J_meV": -0.03}, {"pair": "Cu–Cu", "distance_Å": 7.36, "neighbours": 2, "spins": "parallel", "J_meV": -0.02}]}, "structure": {"cell": {"a": 3.845, "b": 5.161, "c": 6.453, "alpha": 67.74, "beta": 79.21, "gamma": 70.97}, "sites": [["Cu", "1a", 0, 0, 0], ["Ta", "2i", 0.1681, 0.276, 0.3624], ["O", "2i", 0.014, 0.6823, 0.2952], ["O", "2i", 0.2452, 0.2036, 0.1026], ["O", "2i", 0.3133, 0.8224, 0.5724]], "relaxed_in": "r²SCAN+U (U = 3 eV on Cu)", "starting_structure": "a calculated one from the Open Quantum Materials Database"}, "ground_state": {"method": "r²SCAN+U", "program": "dft", "energy_above_hull_meV_per_atom": 60, "magnetic_order": "antiferromagnetic"}, "notes_on_the_results": {"notes": ["They are fitted to E = −Σ J e·e over pairs of unit vectors, so a positive J favours parallel spins. There are 7 couplings, out to 7.4 Å, which take in those of longer bonds. The fit has no separate term for one bond within that reach, at 7.37 Å, so its coupling is either missing or taken in by others. The fit misses the energies by 0.01 meV per spin, where those energies span 6.9 meV per spin.", "All of one atom's couplings add up to: Cu +5.92 meV. In such a sum each counts as positive where it favours this order. In the model, parallel spins lie 6.9 meV per spin above this order, with the structure held.", "In the model this order is stable against every small turn, so no spiral, canting or other order lies lower.", "In one direction its order has next to no stiffness, since its layers or chains are hardly coupled or since couplings cancel, and a lone layer or chain of such spins never quite orders. So the Monte Carlo's figure is only an estimate: the temperature at which the order spreads across the finite sample that was simulated, or across one of its layers. Whether and where the real crystal orders would depend on its anisotropy and on quantum fluctuations, which are left out.", "The remaining notes are on the crystal's structure and ground state.", "The crystal lies 60 meV per atom above another structure of this formula, one from OQMD in space group Pmmm."]}, "run_times": {"this_property": ["r²SCAN+U single point, 20 runs (spin-polarised): from 8 s (18 atoms, 45 k-points) to 28 s (36 atoms, 24 k-points) on 16 vCPUs (AMD EPYC), summing to 4.8 min.", "UppASD, classical Heisenberg Monte Carlo temperature scan with the model's ground state and spin waves (2 spins and 14 couplings per cell, supercells of some thousands of spins): 30 s on 16 vCPUs (AMD EPYC).", "Together these used 85 vCPU-minutes."]}}